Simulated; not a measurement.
{"formula": "TaCl5", "space_group": "C2/m", "property": "relaxed structure and formation energy", "method": {"name": "r²SCAN+rVV10", "program": "dft", "known_error": "On crystals of molecules or chains in our tests, it missed measured formation enthalpies by 0.07 eV per atom and volumes by 3% on average. Its competing phases and elements may have used any of our builds. Put on one zero, their energies agreed within 0.13 meV per atom in nine of ten, but about one magnetic run in fifty ended in another state."}, "notes": ["A learned potential took the relaxation's first steps, and DFT finished it. No distortion of lower symmetry was looked for, except any that an order of spins or orbitals brings, so the crystal may be unstable against one.", "The values with spin–orbit coupling rest on a further run, with no atom moved. All the others leave it out.", "The hull is built from a list of measured and predicted phases of these elements, in the same method. Most of those were relaxed by a learned potential and then loosely by DFT, which in a few left the potential's cell as it was.", "In our tests the cohesive energies of 22 transition metals missed by 0.4 eV per atom on average, and a compound carries its elements' errors in proportion.", "The cohesive energy is relative to free atoms, and not to free molecules.", "A label such as Ta1 counts that element's sites, in the structure's order.", "The formation energy is relative to bcc Ta and Cl₂ molecules.", "Another structure of this formula may hold other molecules, as an isomer does, and then isn't a form of the same compound.", "In a crystal of molecules, the gap in r²SCAN+rVV10 was typically 35 to 45% narrower than by G₀W₀ in our tests."], "values": {"formation_energy_eV_per_atom": -1.654, "energy_above_hull_meV_per_atom": 0, "cohesive_energy_eV_per_atom": 4.14, "band_gap_eV": 3.04, "gap_is_direct": false, "least_direct_gap_eV": 3.06, "density_g_per_cm3": 3.8, "volume_Å3_per_atom": 26.08, "magnetic_order": "none", "formation_energy_with_spin_orbit_eV_per_atom": -1.652, "band_gap_with_spin_orbit_eV": 2.98, "least_direct_gap_with_spin_orbit_eV": 2.99, "dimensions_of_bonding": 0, "is_polar": false, "nearest_neighbours_Å": {"Ta–Cl": 2.26}, "neighbours": {"Ta1 and Ta2": "6 Cl at 2.26 to 2.55 Å [TaCl₆ octahedron, uneven bonds, angles 79 to 101°]", "Cl1, Cl2 and Cl3": "2 Ta at 2.55 Å (101° apart)", "Cl4, Cl5, Cl6, Cl7, Cl8 and Cl9": "1 Ta at 2.26 to 2.31 Å"}, "shortest_distances_of_other_pairs_Å": {"Ta–Ta": 3.93}, "lowest_mixture_of_other_formulas": [{"formula": "TaCl4", "space_group": "C2/m", "share_of_atoms": 0.833, "formation_energy_eV_per_atom": -1.629, "structure_is_from": "the Materials Project"}, {"formula": "Cl2", "space_group": "Cmce", "share_of_atoms": 0.167, "formation_energy_eV_per_atom": -0.207, "structure_is_from": "the Materials Project"}], "energy_above_that_mixture_meV_per_atom": -263}, "measured": ["Measured at 193 K: a = 18.278 Å, b = 17.766 Å, c = 5.850 Å and β = 90.62° (Rabe and Müller, Zeitschrift für Kristallographie - New Crystal Structures 215, 1, 2000; COD 8101222). The relaxed volume is 1.1% smaller. In the measured cell, the relaxed fractional coordinates put every atom within 0.07 Å of its measured place.", "Measured: density 3.68 g/cm³ (monoclinic, 298 K).", "Measured: density 3.68 g/cm³ (given as specific gravity).", "Measured: density 3.68 g/cm³ (288 to 298 K).", "Measured: formation enthalpy -857 kJ/mol (298 K).", "Measured: formation enthalpy -859 kJ/mol (monoclinic, 298 K).", "Measured: volume 26.38 Å³/atom (193 K, diffraction)."], "structure": {"cell": {"a": 18.263, "b": 17.723, "c": 5.802, "beta": 90.51}, "sites": [["Ta", "4g", 0, 0.1108, 0], ["Ta", "8j", 0.1668, 0.3891, 0.4843], ["Cl", "4i", 0.0521, 0, 0.228], ["Cl", "4i", 0.2812, 0, 0.7406], ["Cl", "4i", 0.3854, 0, 0.2913], ["Cl", "8j", 0.0559, 0.1922, 0.2443], ["Cl", "8j", 0.0647, 0.4019, 0.2489], ["Cl", "8j", 0.1021, 0.0979, 0.7707], ["Cl", "8j", 0.1109, 0.308, 0.7269], ["Cl", "8j", 0.2226, 0.3079, 0.2422], ["Cl", "8j", 0.2311, 0.0979, 0.2809]], "relaxed_in": "r²SCAN+rVV10", "before_relaxation": {"source": "a measured one from the Crystallography Open Database", "space_group": "C2/m", "cell": {"a": 18.278, "b": 17.766, "c": 5.85, "beta": 90.62}, "sites": [["Ta", "4g", 0, 0.1106, 0], ["Ta", "8j", 0.1667, 0.3893, 0.4772], ["Cl", "4i", 0.052, 0, 0.225], ["Cl", "4i", 0.2806, 0, 0.7446], ["Cl", "4i", 0.3858, 0, 0.3014], ["Cl", "8j", 0.056, 0.1915, 0.2408], ["Cl", "8j", 0.0651, 0.4019, 0.244], ["Cl", "8j", 0.1021, 0.0974, 0.7735], ["Cl", "8j", 0.1109, 0.3089, 0.7155], ["Cl", "8j", 0.2226, 0.3087, 0.2389], ["Cl", "8j", 0.2316, 0.0976, 0.2893]]}}, "notes_on_the_results": {"notes": ["Through its 6 Cl, each Ta shares an edge with 1 Ta.", "The strongest bonds, judged by their lengths, form separate Ta₂Cl₁₀ groups, and the shortest contact between those is Cl–Cl at 3.56 Å.", "Another structure of this formula, one built by analogy with a form of VCl₅, in space group P-1, lies 1 meV per atom above the crystal, which counts as a tie, and has nearly the same volume.", "The relaxed crystal is itself among the listed phases, one from the Materials Project, and the Materials Project or the COD lists a sample in its space group.", "No moments survive from a start with parallel spins.", "The band gap is indirect, from Γ to the zone-boundary point k = (1, 0, 0). The least direct gap lies at Γ. Here k is in the reciprocal axes of the conventional cell."]}, "run_times": {"relaxation_and_ground_state": ["The learned potential PET-MAD, first guess at the structure, which DFT may not use (36 atoms): 17 s on 4 vCPUs (AMD EPYC).", "r²SCAN+rVV10 single point (36 atoms, 12 k-points, spin-polarised): 13 s on 16 vCPUs (AMD EPYC).", "r²SCAN+rVV10 single point (36 atoms, 8 k-points): 14 s on 4 vCPUs (AMD EPYC).", "r²SCAN+rVV10 relaxation, 2 runs (36 atoms): 14 s (12 k-points, 7 steps) and 14 s (48 k-points, 2 steps) on 16 vCPUs (AMD EPYC).", "r²SCAN+rVV10 single point with band energies, 3 runs (36 atoms, 12 k-points): from 15 s (bands at 17 k-points) to 19 s (bands at 20 k-points) on 16 vCPUs (AMD EPYC), summing to 53 s.", "r²SCAN+rVV10+SOC single point with band energies (36 atoms, 8 k-points, bands at 11 k-points): 21 s on 16 vCPUs (AMD EPYC).", "Together these used 33 vCPU-minutes."]}}